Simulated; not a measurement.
{"formula": "KIn4I5", "space_group": "I4/m", "property": "Bader charges", "method": {"name": "r²SCAN+rVV10, with Bader's analysis of the density", "program": "our DFT code", "known_error": "In our tests on over 100 crystals, our DFT code's and VASP's mean charges of an element differed by 0.01 e in the median, and by about 0.3 e at most, in perchlorates, where our DFT code's match a calculation with all the electrons."}, "notes": ["A Bader charge is not an oxidation state: in a salt it's usually smaller, and in an alloy it also counts how the atoms share the space.", "Our own script averages the atoms' charges, and gives any maximum of the density on a bond between two like atoms of a non-metal or metalloid to those atoms.", "The values leave out spin–orbit coupling.", "The remaining notes are on the crystal's structure and ground state.", "The gap of a halide in r²SCAN+rVV10 is typically 25 to 35% too narrow, by our tests."], "structure": {"cell": {"a": 10.943, "c": 6.903}, "sites": [["K", "2a", 0, 0, 0], ["In", "8h", 0.2002, 0.3978, 0], ["I", "2b", 0, 0, 0.5], ["I", "8h", 0.0998, 0.6992, 0]], "relaxed_in": "r²SCAN+rVV10", "starting_structure": "a calculated one from the Alexandria database"}, "values": {"mean_charges_e": {"K": 0.82, "In": 0.63, "I": -0.67}, "mean_basin_volumes_Å3": {"K": 22.4, "In": 32.5, "I": 52.2}}, "ground_state": {"method": "r²SCAN+rVV10", "program": "our DFT code", "energy_above_hull_meV_per_atom": 53, "magnetic_order": "none"}, "run_times": {"this_property": ["Our DFT code, r²SCAN+rVV10 single point with Bader charges (10 atoms, 96 k-points): 64 s on 4 vCPUs (Intel Xeon)."]}}